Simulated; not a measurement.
{"formula": "KCuZrCl6", "space_group": "P-31c", "property": "refractive index and optical absorption", "method": {"name": "r²SCAN+rVV10 by independent particles, moved to HSE06's gap, without excitons, local fields, phonons or spin–orbit coupling", "program": "dft", "known_error": "In our tests on 54 crystals with direct gaps over 1.2 eV, it missed the refractive index measured below the gap by 3% on average, while Abbe numbers were about a quarter too high, and absorption near the edge was often only half the measured."}, "notes": ["The onsets share the error of HSE06's gap. In our tests on nine compounds of Cu with an early transition metal, HSE06 was usually too wide, by 0.3 eV on average, and in two such oxides of Ag it was within 0.25.", "The remaining notes are on the crystal's structure and ground state.", "r²SCAN binds monovalent Cu in halides too weakly against divalent Cu and the metal, by 0.3 to 0.5 eV for each Cu atom in our tests against measurement. So it makes the real CuCl, CuBr and CuI unstable, and halides with less Cu too stable.", "r²SCAN+rVV10 puts Cu's and Ag's filled d levels too high, so such a compound's gap is typically 1 to 2 eV too narrow, and can close."], "caution": "Some of these results are doubtful; see the notes after them.", "structure": {"cell": {"a": 6.447, "c": 13.546}, "sites": [["K", "2b", 0, 0, 0], ["Cu", "2c", "1/3", "2/3", 0.25], ["Zr", "2d", "2/3", "1/3", 0.25], ["Cl", "12i", 0.0045, 0.3692, 0.6444]], "relaxed_in": "r²SCAN+rVV10", "starting_structure": "a calculated one from the Alexandria database"}, "values": {"refractive_index_at_long_wavelengths": 1.83, "electronic_permittivity": 3.34, "refractive_index_at_589_nm": 1.93, "refractive_index_at_589_nm_by_polarisation": {"across c": 2.0, "along c": 1.8}, "birefringence_at_long_wavelengths": 0.102, "birefringence_at_589_nm": 0.2, "abbe_number": null, "onset_of_direct_absorption_at_1_per_μm_eV": 2.64, "onset_above_band_gap_eV": 0.0, "onset_of_direct_absorption_at_10_per_μm_eV": 2.71, "direct_absorption_at_589_nm_per_μm": 0, "efficiency_of_an_ideal_solar_cell_0.5_μm_thick_by_direct_absorption_percent": 8.3}, "ground_state": {"method": "r²SCAN+rVV10", "program": "dft", "energy_above_hull_meV_per_atom": 55, "magnetic_order": "none"}, "notes_on_the_results": {"notes": ["Every transition is moved up by 1.43 eV, which makes the least direct gap 2.64 eV, as in HSE06. That is also its band gap.", "The transition across r²SCAN+rVV10's least direct gap, at Γ, is weak: its Kane energy 2|p|²/m is 0.08 eV, as a mean over polarisations (0.12 across c and 0.00 along c). That is summed over the 4 transitions within about 0.03 eV of the lowest. No transition at that point up to 3.0 eV higher has a mean Kane energy of 1 eV. But absorption is strong just above that gap, so the transition across the least direct gap doesn't describe the edge.", "Some polarisation reaches 1 per μm at 2.64 eV, and at 2.75 eV all of them do, a spread of 0.11 eV. By axis, it is first reached at 2.64 eV across c and 2.75 eV along c.", "Up to 10 eV, the mean ε₂, smoothed by 0.1 eV, has 6 peaks, of which the lowest in energy and the most prominent are 2.1 at 2.8 eV, 3.7 at 6.3 eV, 4.4 at 8.8 eV and 4.0 at 9.6 eV.", "The mean index rises by 0.2341 from 656 to 486 nm, for an Abbe number of 4.0, which doesn't count, since the crystal absorbs at or near those wavelengths.", "Sunlight (AM1.5G) offers 4.7 mA/cm² above the band gap of 2.64 eV, of which a film 500 nm thick on a mirror, with no reflection at its front, absorbs 3.9. With only the radiative loss of a perfect absorber with that gap, a film's efficiency would be 8.3%. That is as uncertain as the absorption near the edge.", "The shift exceeds the gap that it corrects, so the strength of the absorption near the edge is uncertain."]}, "run_times": {"this_property": ["HSE06 single point with band energies (18 atoms, 48 k-points, bands at 4 k-points): 76 s on 16 vCPUs (Intel Xeon).", "r²SCAN+rVV10 single point with independent-particle optics (18 atoms, 48 k-points, 180 bands, k·p interpolation between the k-points): 25 s on 4 vCPUs (AMD EPYC).", "r²SCAN+rVV10 single point with independent-particle optics (18 atoms, 48 k-points, 1 k-point for the optics, 38 empty bands): 18 s on 4 vCPUs (AMD EPYC).", "Together these used 23 vCPU-minutes."]}}